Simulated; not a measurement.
{"formula": "CaAg3In2", "space_group": "P6_3/mmc", "property": "Bader charges", "method": {"name": "r²SCAN, with Bader's analysis of the density", "program": "our DFT code", "known_error": "In our tests on over 100 crystals, our DFT code's and VASP's mean charges of an element differed by 0.01 e in the median, and by about 0.3 e at most, in perchlorates, where our DFT code's match a calculation with all the electrons."}, "notes": ["Sites are numbered by element in the order of the structure's list, and are given only where an element's atoms differ by 0.05 e or more.", "A Bader charge is not an oxidation state: in a salt it's usually smaller, and in an alloy it also counts how the atoms share the space.", "Our own script averages the atoms' charges, and gives any maximum of the density on a bond between two like atoms of a non-metal or metalloid to those atoms.", "Electrons between the atoms, as in an electride, count as an atom's unless the density has a maximum there."], "structure": {"cell": {"a": 4.771, "c": 13.222}, "sites": [["Ca", "2b", 0, 0, 0.25], ["Ag", "2a", 0, 0, 0], ["Ag", "4f", "1/3", "2/3", 0.1363], ["In", "4f", "1/3", "2/3", 0.5893]], "relaxed_in": "r²SCAN", "starting_structure": "a calculated one from the Alexandria database"}, "values": {"mean_charges_e": {"Ca": 1.4, "Ag": -0.55, "In": 0.12}, "charges_of_unlike_sites_e": {"Ag1": -0.35, "Ag2": -0.64}, "mean_basin_volumes_Å3": {"Ca": 14.2, "Ag": 23.1, "In": 23.4}}, "ground_state": {"method": "r²SCAN", "program": "our DFT code", "energy_above_hull_meV_per_atom": 49, "magnetic_order": "none"}, "notes_on_the_results": {"notes": ["The remaining notes are on the crystal's structure and ground state.", "Another structure of this formula, one from Alexandria in space group C2/m, lies 15 meV per atom below the crystal."]}, "run_times": {"this_property": ["Our DFT code, r²SCAN single point with Bader charges (12 atoms, 484 k-points): 1.8 min on 4 vCPUs (Intel Xeon)."]}}